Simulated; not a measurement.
{"formula": "Na2AuSb2", "space_group": "C2/m", "property": "relaxed structure and formation energy", "method": {"name": "r²SCAN+rVV10", "program": "dft"}, "notes": ["A learned potential took the relaxation's first steps, and DFT finished it. No distortion of lower symmetry was looked for, except any that an order of spins or orbitals brings, so the crystal may be unstable against one.", "The values with spin–orbit coupling rest on a further run, with no atom moved. All the others leave it out.", "The hull is built from a list of measured and predicted phases of these elements, in the same method. Most of those were relaxed by a learned potential and then loosely by DFT, which in a few left the potential's cell as it was.", "In our tests the cohesive energies of 22 transition metals missed by 0.4 eV per atom on average, and a compound carries its elements' errors in proportion.", "The states at the Fermi level are averaged over about 0.1 eV.", "A label such as Na1 counts that element's sites, in the structure's order.", "The formation energy is relative to bcc Na, fcc Au and rhombohedral Sb.", "Our list of phases has no other structure of this formula, so none was compared."], "structure": {"cell": {"a": 11.227, "b": 4.656, "c": 11.124, "beta": 117.67}, "sites": [["Na", "4i", 0.0005, 0, 0.3205], ["Na", "4i", 0.1871, 0, 0.1112], ["Au", "4i", 0.278, 0, 0.6633], ["Sb", "4i", 0.358, 0, 0.4465], ["Sb", "4i", 0.4782, 0, 0.1143]], "relaxed_in": "r²SCAN+rVV10", "before_relaxation": {"source": "a calculated one from the Alexandria database", "space_group": "C2/m", "cell": {"a": 11.411, "b": 4.714, "c": 11.338, "beta": 117.74}, "sites": [["Na", "4i", 0.0001, 0, 0.3203], ["Na", "4i", 0.1884, 0, 0.1122], ["Au", "4i", 0.2778, 0, 0.6655], ["Sb", "4i", 0.3576, 0, 0.4486], ["Sb", "4i", 0.4789, 0, 0.1139]]}}, "values": {"formation_energy_eV_per_atom": -0.397, "energy_above_hull_meV_per_atom": 18, "cohesive_energy_eV_per_atom": 2.73, "band_gap_eV": 0.0, "states_at_fermi_level_per_eV_per_atom": 0.3, "unenhanced_sommerfeld_coefficient_mJ_per_K2_per_mol_of_atoms": 0.7, "density_g_per_cm3": 6.27, "volume_Å3_per_atom": 25.75, "magnetic_order": "none", "formation_energy_with_spin_orbit_eV_per_atom": -0.4, "band_gap_with_spin_orbit_eV": 0.0, "states_at_fermi_level_with_spin_orbit_per_eV_per_atom": 0.3, "dimensions_of_bonding": 3, "is_polar": false, "nearest_neighbours_Å": {"Au–Sb": 2.71, "Na–Sb": 3.2}, "neighbours": {"Na1": "7 Sb at 3.20 to 3.58 Å, 4 Au (1 at 3.21, 2 at 3.35 and 1 at 3.63 Å) and 4 Na (1 at 3.79, 2 at 3.95 and 1 at 4.00 Å)", "Na2": "6 Sb at 3.25 to 3.32 Å, 2 Au at 3.31 Å and 6 Na at 3.76 to 4.10 Å", "Au": "4 Sb (1 at 2.71, 2 at 2.74 and 1 at 2.94 Å) and 6 Na at 3.21 to 3.63 Å", "Sb1": "3 Au (2 at 2.74 and 1 at 2.94 Å), 1 Sb at 2.84 Å and 6 Na at 3.29 to 3.58 Å", "Sb2": "1 Au at 2.71 Å, 1 Sb at 2.80 Å (Au–Sb–Sb 108°) and 7 Na at 3.20 to 3.32 Å"}, "lowest_mixture_of_other_formulas": [{"formula": "NaAuSb", "space_group": "Pmmn", "share_of_atoms": 0.6, "formation_energy_eV_per_atom": -0.4, "structure_is_from": "Alexandria"}, {"formula": "NaSb", "space_group": "P2_1/c", "share_of_atoms": 0.4, "formation_energy_eV_per_atom": -0.437, "structure_is_from": "the Materials Project"}], "energy_above_that_mixture_meV_per_atom": 18}, "notes_on_the_results": {"notes": ["The relaxed crystal is itself among the listed phases, one from Alexandria.", "No moments survive from a start with parallel spins.", "Its electrons could fill whole bands, but these overlap the next by at least 1.70 eV."], "on_the_method": {"known_error": "On compounds with a large volume per atom in our tests, it missed measured formation enthalpies by 0.06 eV per atom and volumes by 1.7% on average. Its competing phases and elements may have used any of our builds. Put on one zero, their energies agreed within 0.13 meV per atom in nine of ten, but about one magnetic run in fifty ended in another state."}}, "run_times": {"relaxation_and_ground_state": ["The learned potential PET-MAD, first guess at the structure, which DFT may not use (10 atoms): 14 s on 4 vCPUs (AMD EPYC).", "r²SCAN+rVV10 single point, 4 runs (10 atoms): from 13 s (128 k-points, spin-polarised, light settings) to 22 s (40 k-points, spin-polarised) on 4 vCPUs, summing to 66 s.", "r²SCAN+rVV10 relaxation (10 atoms, 192 k-points, 6 steps): 4 s on one H100 GPU.", "r²SCAN+rVV10 single point with band energies (10 atoms, 200 k-points, bands at 278 k-points): 3 s on one H100 GPU.", "r²SCAN+rVV10 single point with density of states (10 atoms, 100 k-points, 800-point k-mesh for the density of states): 27 s on 4 vCPUs (Intel Xeon Platinum 8488C).", "r²SCAN+rVV10+SOC single point with density of states (10 atoms, 100 k-points, 800-point k-mesh for the density of states): 4 s on one H100 GPU.", "Together these used 7.1 vCPU-minutes and 11 s of an H100."]}}